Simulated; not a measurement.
{"step": "Mo(PF)F* → Mo(PF)* + F*", "face": "Mo(110)", "about": "Part of a network of reactions for the thermal atomic layer deposition of Mo on itself. The slab was cut from the crystal at rev-vdW-DF2's lattice (a = 3.149 Å), and is 6.7 Å thick, with its lowest 50% of atoms held. In rev-vdW-DF2's tests of this slab with Cl, CO and an adatom, a finer k-mesh than the energies' moved an energy of adsorption by up to 0.03 eV (1.5%), a wider cell (where the site was the same) by 0.02 eV (0.8%), and more held layers by 0.02 eV (0.9%), where the percentages are of those energies' mean size. ", "method": "Plane-wave PAW DFT in our DFT code. rev-vdW-DF2 made the structures and vibrations, from starts that learned potentials proposed, and r²SCAN+rVV10, optB88-vdW and RPBE are single points on those structures. optB88-vdW is close kin to rev-vdW-DF2, so their agreement shows little, and RPBE has no dispersion, so it binds large fragments too weakly. A star marks what is adsorbed. Each fragment is alone in its cell on a clean face, where a film that grows is crowded and rough. Energies are electronic, with no zero-point energy unless they say so. The slab is Mo64, with its lowest 32 atoms held, in a cell of 1.12 nm² by 22.5 Å, with a dipole correction. Its k-mesh is 2×2 shifted for structures and 3×3 for energies, which are extrapolated from a Gaussian smearing of 0.2 eV. Each energy had a search for lower electronic states. rev-vdW-DF2's also tested for a magnet, and the other methods have spin only where it found one. Wavenumbers are with the slab held still, so by the reduced mass the stretch of a bond to one of its atoms is too low, by up to about half where that atom is much the lighter. Reactants and products are each at their lowest found, and apart, from runs that aren't among those timed here. Atoms count as bonded within 1.22 times the sum of their covalent radii plus 0.1 Å, and hollows of different stacking aren't told apart.", "search": "The learned potential PET-MAD began 18 scans and 40 guesses with the bonds half made, and refined the lowest, which it also tried at 24 other places. Another learned potential climbed from 32 copies of the lowest tops. DFT tried 3 of the lowest paths, and a lower one may exist. Moves between sites and conformers are taken to be faster than the step. One calculator jumped between all these structures, which is the likely cause of any warning on its trajectory's energy.", "known_errors": ["Against 15 barriers of small molecules on Ru, Rh, Ir and NiAl, derived from measurements (three are those of functionals that match molecular beams, one of them RPBE), the mean absolute error was 0.41 eV (46% of the mean size) in rev-vdW-DF2, 0.50 (55%) in r²SCAN+rVV10, 0.35 (39%) in optB88-vdW and 0.16 (18%) in RPBE. On average rev-vdW-DF2 put the 7 from the gas 0.56 eV (77%) too low, the 5 splittings on the surface 0.29 eV (31%) too low and the 3 recombinations 0.28 eV (22%) too high. In rev-vdW-DF2, 29 differences between them of over 0.2 eV (0.87 on average) were 58% off, and 86% had the right sign. So rev-vdW-DF2 missed our pass mark (0.2 eV and 25%, with differences under 50% off and 85% right in sign). RPBE met it. Trends between faces are barely tested. No measured case had a halogen, a precursor or a large ligand, or was on Mo or a silicide.", "In all 26 whole reactions that were checked against tabulated enthalpies (of metal halides, carbonyls and RuO₄), all four methods put the way from the gaseous precursor to the film too far uphill, by a mean 1.6 to 1.9 eV a molecule (47% to 57% of the mean size). Their spread doesn't show this error, and how it's shared among the steps is unknown.", "A random 162 steps were searched again on PET-MAD alone, about three times as hard and from another seed. In rev-vdW-DF2 its top was over 0.1 eV lower (about 14% of a typical barrier) in 24, and that much higher in 11. Only 10 of the lower ones were converged saddles that lead to the products, and those were at most 0.5 eV lower.", "As a test of the program alone, VASP made r²SCAN+rVV10 single points on the same structures for 1099 steps of smaller fragments without spin. Its barriers differed from our DFT code's by a mean 0.004 eV (0.6% of their mean size), and by at most 0.03."], "outcome": "The top is a saddle that was converged on DFT's forces, with a negative curvature along its mode. DFT relaxations from its two sides gave the structures before and after it. Those could stop at 0.05 eV/Å, so either may be a shelf and no true minimum.", "top_above_the_reactants_eV": {"rev-vdW-DF2": 0.59, "r²SCAN+rVV10": 0.6, "optB88-vdW": 0.59, "RPBE": 0.63, "range": "0.04 eV, 7% of their mean size (0.01 eV without RPBE)"}, "reaction_energy_eV": {"rev-vdW-DF2": 0.33, "r²SCAN+rVV10": 0.29, "optB88-vdW": 0.32, "RPBE": 0.38, "range": "0.09 eV, 27% of their mean size (0.04 eV without RPBE)", "signs": "agree"}, "rates": {"about": "By transition-state theory, at kT/h over the highest in free energy of the top and the two sides, with no tunnelling, diffusion or count of equivalent paths. Where two fragments meet, a constant is per site, and is to be multiplied by both coverages. The adsorbate's atoms vibrate harmonically on a rigid slab, with imaginary modes and those under 50 cm⁻¹ raised to that, which understates the entropy of what is loosely bound.", "°C": [200, 300, 400], "forward": {"rev-vdW-DF2_zero_point_change_to_the_top_eV": -0.02, "rev-vdW-DF2_prefactor_over_the_top_at_300_°C_per_s": "5.7e+12", "log10_rate_constant_per_s": {"rev-vdW-DF2": [6.6, 7.7, 8.5], "r²SCAN+rVV10": [6.5, 7.6, 8.4], "optB88-vdW": [6.7, 7.7, 8.5], "RPBE": [6.3, 7.4, 8.2], "range": [0.4, 0.3, 0.3], "range_without_RPBE": [0.2, 0.1, 0.1]}}, "backward": {"rev-vdW-DF2_zero_point_change_to_the_top_eV": -0.01, "rev-vdW-DF2_prefactor_over_the_top_at_300_°C_per_s": "2.8e+12", "log10_rate_constant_per_s": {"rev-vdW-DF2": [9.7, 10.2, 10.5], "r²SCAN+rVV10": [9.2, 9.8, 10.2], "optB88-vdW": [9.7, 10.2, 10.5], "RPBE": [9.9, 10.4, 10.7], "range": [0.7, 0.6, 0.5], "range_without_RPBE": [0.5, 0.4, 0.3]}}}, "in_rev-vdW-DF2": {"apart": {"Mo(PF)F*": "Mo to 4 Mo; F to 1 Mo; P to 4 Mo", "Mo(PF)*": "Mo to 4 Mo; P to 4 Mo", "F*": "F to 3 Mo"}, "along_the_path": {"before": {"eV_against_the_top_on_the_structures_mesh": -0.18, "parting_Mo1–F2_Å": 2.07, "bonded": "Mo to 4 Mo; F to 1 Mo; P to 4 Mo"}, "top": {"eV_against_the_top_on_the_structures_mesh": 0.0, "parting_Mo1–F2_Å": 3.03, "bonded": "Mo to 4 Mo; F to 2 Mo; P to 4 Mo"}, "after": {"eV_against_the_top_on_the_structures_mesh": -0.31, "parting_Mo1–F2_Å": 4.96, "bonded": "Mo to 4 Mo; F to 3 Mo; P to 4 Mo"}}, "at_the_top": {"bonds_to_the_slab_Å": {"Mo1–Mo(s)": [2.42, 2.45, 2.87, 3.0], "F2–Mo(s)": [2.1, 2.3], "P4–Mo(s)": [2.4, 2.44, 2.63, 3.03]}, "own_bonds_Å": {"Mo1–P4": 2.45, "F3–P4": 1.65}, "bader_charge_e": -1.29, "bader_charges_e": {"Mo1": 0.19, "F2": -0.74, "F3": -0.8, "P4": 0.05}, "work_function_eV": {"clean": 4.84, "with_it": 4.77}, "d_band_centre_of_the_bonded_atoms_when_clean_eV": -0.21, "largest_move_of_a_slab_atom_Å": 0.13, "wavenumbers_cm-1": "72i 58 84 112 138 175 197 236 239 307 365 685", "structure_Å": "Mo1 0.00 0.00 1.92; F2 0.72 2.93 1.70; F3 0.93 -2.84 3.36; P4 0.63 -2.37 1.81; Mo(s) 1.81 -1.19 0.03; Mo(s) 0.88 1.33 0.06; Mo(s) -1.04 -1.23 0.12; Mo(s) -1.95 1.32 0.05; Mo(s) -0.15 3.95 0.09; Mo(s) 2.66 -3.81 0.08; Mo(s) -0.09 -3.81 0.04"}}, "run_times": ["a search for a fragment's poses with the learned potential PET-MAD (68 atoms): 427 s on 16 vCPUs (AMD EPYC).", "a search for a step's saddles with the learned potential PET-MAD (68 atoms): 1,197 s on 16 vCPUs (AMD EPYC).", "rev-vdW-DF2 search for a saddle and its ends in our DFT code, with the learned potential PET-MAD choosing the steps (68 atoms): 1,907 s on 16 vCPUs (AMD EPYC).", "rev-vdW-DF2 relaxation of a slab in our DFT code (64 atoms): 29 s on 16 vCPUs (AMD EPYC).", "rev-vdW-DF2 single point on a slab in our DFT code, with a search for lower electronic states, 3 runs (64 to 68 atoms): 19 to 407 s each on 16 vCPUs (AMD EPYC).", "r²SCAN+rVV10 single point on a slab in our DFT code, with a search for lower electronic states, 2 runs (64 to 68 atoms): 123 to 274 s each on 16 vCPUs (AMD EPYC).", "optB88-vdW single point on a slab in our DFT code, with a search for lower electronic states, 2 runs (64 to 68 atoms): 37 to 83 s each on 16 vCPUs (AMD EPYC).", "RPBE single point on a slab in our DFT code, with a search for lower electronic states, 2 runs (64 to 68 atoms): 32 to 56 s each on 16 vCPUs (AMD EPYC).", "searches for saddles and their ends with a learned potential, and not DFT (68 atoms): 24 s on one shared H100.", "rev-vdW-DF2 force constants of an adsorbate by finite differences in our DFT code (68 atoms): 452 s on 16 vCPUs (AMD EPYC)."]}